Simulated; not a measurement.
{"formula": "Fe5O2F8", "space_group": "P2_1", "property": "orbital make-up of the electronic states", "method": {"name": "r²SCAN+U (U = 2.5 eV on Fe), with Löwdin's projections of the states", "program": "our DFT code", "known_error": "In our tests on eleven compounds of Cr to Ni, VASP's U, which acts on other orbitals than our DFT code's, gave the d states 1 to 9 points more of the valence edge, in one made the lowest empty state another band's, and moved the d states' centre up by up to 0.4 eV and the anion's p down by up to 0.6 in the five where those were compared, while another choice of orbitals often changes a share by 10 to 60% of itself."}, "notes": ["Our DFT code projects the states on free atoms' orbitals, made orthogonal by Löwdin's method, and our own script averages over energy, so counts and shares are approximate.", "A shell's centre is the mean energy of the middle 80% of its filled states, over all its element's atoms, and its marks are the means around their 10% and 90% points. Its count includes its share of the bonds, so a formally empty shell has one too.", "What a shell has below the lowest energy that is counted, as in the 2s bands of N, O and F, is left out, so its count can be short.", "Energies are from the valence-band top, and states are counted down to −12 eV. A shell may have gaps between its marks, so its centre is a mean and needn't be a level. Weight in a distant band can pull a mark far out, and the centre too.", "The U lowers the filled states of the shell that it acts on and raises the empty ones, so these figures depend on its size.", "The shares of the highest filled and the lowest empty state are means over any states that are degenerate with them. Those within 0.3 eV can differ, since a flatter band nearby can outweigh that state.", "The rest of the states lies in shells that aren't named, such as most elements' outer s, or in no orbital, as between the atoms. Most metals' empty p shells aren't projected on, so their neighbours' counts and shares take in part of that weight.", "The remaining notes are on the crystal's structure and ground state.", "In our tests on five chlorides and bromides, the gap in r²SCAN with a U was up to 1.5 eV too narrow. We have tested no fluoride, whose gap may be several eV too narrow.", "r²SCAN+U can choose the wrong magnetic order, or give one to a crystal that really has none."], "caution": "The crystal's structure or ground state is in some doubt; see the notes after the results.", "structure": {"cell": {"a": 7.902, "b": 4.706, "c": 9.896, "beta": 107.33}, "sites": [["Fe", "2a", 0.0394, 0, 0.163], ["Fe", "2a", 0.156, 0.4341, 0.4472], ["Fe", "2a", 0.251, 0.9388, 0.755], ["Fe", "2a", 0.3364, 0.474, 0.0404], ["Fe", "2a", 0.4309, 0.9642, 0.3477], ["O", "2a", 0.1848, 0.6695, 0.8614], ["O", "2a", 0.1951, 0.163, 0.3184], ["F", "2a", 0.0299, 0.1708, 0.7283], ["F", "2a", 0.0941, 0.246, 0.0133], ["F", "2a", 0.1109, 0.7663, 0.5691], ["F", "2a", 0.2631, 0.7557, 0.1617], ["F", "2a", 0.32, 0.2493, 0.6412], ["F", "2a", 0.3967, 0.6482, 0.4715], ["F", "2a", 0.4056, 0.1583, 0.9264], ["F", "2a", 0.4894, 0.7681, 0.7738]], "relaxed_in": "r²SCAN+U (U = 2.5 eV on Fe)", "starting_structure": "a calculated one from the Materials Project"}, "values": {"filled_shells": {"Fe 3d": {"electrons_per_atom": 5.9, "centre_eV": -4.86, "lower_mark_eV": -8.5, "upper_mark_eV": -1.2}, "O 2p": {"electrons_per_atom": 5.2, "centre_eV": -3.65, "lower_mark_eV": -6.8, "upper_mark_eV": -1.9}, "F 2p": {"electrons_per_atom": 5.7, "centre_eV": -5.84, "lower_mark_eV": -7.7, "upper_mark_eV": -3.9}}, "shares_within_0.3_eV_of_the_valence_band_top_percent": {"Fe 3d": 94, "F 2p": 3, "O 2p": 2, "the rest": 1}, "shares_within_0.3_eV_of_the_conduction_band_bottom_percent": {"Fe 3d": 89, "O 2p": 6, "F 2p": 3, "the rest": 1}, "shares_of_the_highest_filled_state_percent": {"Fe 3d": 93, "F 2p": 3, "O 2p": 3, "the rest": 1}, "shares_of_the_lowest_empty_state_percent": {"Fe 3d": 96, "F 2p": 3, "the rest": 1}}, "ground_state": {"method": "r²SCAN+U", "program": "our DFT code", "energy_above_hull_meV_per_atom": 37, "magnetic_order": "antiferromagnetic"}, "notes_on_the_results": {"notes": ["The remaining notes are on the crystal's structure and ground state.", "The electrons with a U may settle in several states, and this is the lowest that a search found in this cell."]}, "run_times": {"this_property": ["Our DFT code, r²SCAN+U single point with density of states (30 atoms, 72 k-points, 576-point k-mesh for the density of states, spin-polarised): 11 min on 16 vCPUs (AMD EPYC)."]}}